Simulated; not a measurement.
{"formula": "Ba2InSbSe5", "space_group": "Cmc2_1", "property": "Pockels effect", "method": {"name": "r²SCAN perturbation theory for χ⁽²⁾, the Raman tensors and the Born charges, and r²SCAN+rVV10 finite displacements for the vibrations at Γ, in a clamped cell at 0 K and at low optical frequency", "program": "The DFT code, with our own scripts for combining those by Veithen, Gonze and Ghosez's formula", "known_error": "In our tests of χ⁽²⁾, from which the electrons' part follows, on CdTe, ZnGeP₂, GaAs and ZnO, whose gaps in r²SCAN are under 1.5 eV, the largest entries were 1.2, 1.2, 1.35 and 3.2 times those measured with infrared light (ZnO's by Zu et al., arXiv:2304.14532), and a smaller entry was far rougher."}, "notes": ["The electrons' response keeps r²SCAN's own gap, which is about 1.2 eV on its k-mesh, though a mesh can miss the band edges. The electrons' part of r doesn't rest on the vibrations, and is given for its own best directions.", "The values leave out spin–orbit coupling.", "The remaining notes are on the crystal's structure and ground state.", "Without spin–orbit coupling, a narrow gap in r²SCAN+rVV10 of a compound of Sb, Te, Hg or Tl can be too wide as well as too narrow."], "values": {"largest_r_pm_per_V": null, "largest_n3r_pm_per_V": null, "largest_n3r_over_the_permittivity_along_the_field_pm_per_V": null, "largest_electrons_part_pm_per_V": 0.9, "refractive_indices_for_light_polarised": {"along a": 2.987, "along b": 2.623, "along c": 2.669}}, "structure": {"cell": {"a": 4.304, "b": 19.022, "c": 13.157}, "sites": [["Ba", "4a", 0, 0.1134, 0], ["Ba", "4a", 0, 0.1297, 0.3788], ["In", "4a", 0, 0.4393, 0.2418], ["Sb", "4a", 0, 0.218, 0.6658], ["Se", "4a", 0, 0.0439, 0.6306], ["Se", "4a", 0, 0.2836, 0.0252], ["Se", "4a", 0, 0.3104, 0.3213], ["Se", "4a", 0, 0.3545, 0.687], ["Se", "4a", 0, 0.4963, 0.9121]], "relaxed_in": "r²SCAN+rVV10", "starting_structure": "a measured one from the Crystallography Open Database"}, "ground_state": {"method": "r²SCAN+rVV10", "program": "dft", "energy_above_hull_meV_per_atom": 0, "magnetic_order": "none"}, "notes_on_the_results": {"notes": ["No r is given. A vibration at Γ is imaginary, at 34i cm⁻¹, so in r²SCAN+rVV10 the crystal would distort, unless zero-point motion or heat holds it. The ions' response is given only at a minimum. That vibration's kinetic energy is 66% Sb and 33% Se. Moving the atoms along the vibration at 34i cm⁻¹ would lower the space group to Cc."]}, "run_times": {"this_property": ["r²SCAN DFPT Raman tensors and χ⁽²⁾ with their ground state (18 atoms, 20 k-points, 160-point k-mesh for the density and further k-points of its own for the field's response): 13 min on 16 vCPUs (AMD EPYC).", "r²SCAN+rVV10 finite-difference Γ-point phonons with their ground state (18 atoms, 40 k-points): 5.5 min on 16 vCPUs (AMD EPYC).", "r²SCAN DFPT permittivity and Born charges with their ground state (18 atoms, 40 k-points, further k-points of its own for the field's response): 2.2 min on 16 vCPUs (AMD EPYC).", "Together these used 5.6 vCPU-hours."]}}